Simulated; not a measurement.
{"formula": "Mg14ZrAl", "space_group": "Amm2", "property": "Bader charges", "method": {"name": "r²SCAN, with Bader's analysis of an all-electron density by linearised augmented plane waves (LAPW), on the structure that was relaxed by PAW", "program": "The DFT code, after a first analysis in the DFT code", "known_error": "LAPW is used since a first analysis by PAW showed a very flat density between the atoms. There a small change of the density can create, remove or multiply the electrons outside the atoms, and the DFT code warns that even a small error or strain can change an atom's charge by over 1 e. We give no figure for LAPW's own error, and these values are for one functional, one volume and one k-mesh, and for its default basis. A larger basis can still change or remove a faint maximum."}, "notes": ["Sites are numbered by element in the order of the structure's list, and are given only where an element's atoms differ by 0.05 e or more.", "A Bader charge is not an oxidation state: in a salt it's usually smaller, and in an alloy it also counts how the atoms share the space.", "Our own script averages the atoms' charges, and gives any maximum of the density on a bond between two like atoms of a non-metal or metalloid to those atoms.", "Electrons between the atoms, as in an electride, count as an atom's unless the density has a maximum there."], "caution": "The crystal's structure or ground state is in some doubt; see the notes after the results.", "structure": {"cell": {"a": 10.164, "b": 6.199, "c": 11.13}, "sites": [["Mg", "2a", 0, 0, 0.0007], ["Mg", "2a", 0, 0, 0.5], ["Mg", "4c", 0.2485, 0, 0.6616], ["Mg", "4c", 0.2588, 0, 0.1592], ["Mg", "4d", 0, 0.2477, 0.2499], ["Mg", "4e", 0.5, 0.247, 0.7537], ["Mg", "8f", 0.2531, 0.2475, 0.4141], ["Zr", "2b", 0.5, 0, 0.5046], ["Al", "2b", 0.5, 0, 0.9964]], "relaxed_in": "r²SCAN", "starting_structure": "a calculated one from the Alexandria database"}, "values": {"mean_charges_e": {"Mg": 0.47, "Zr": -3.64, "Al": -2.93}, "charges_of_unlike_sites_e": {"Mg1": -0.23, "Mg2": -1.48, "Mg3": 0.4, "Mg4": 0.58, "Mg5": 0.15, "Mg6": 1.09, "Mg7": 0.97}, "mean_basin_volumes_Å3": {"Mg": 17.4, "Zr": 60.5, "Al": 46.6}}, "ground_state": {"method": "r²SCAN", "program": "dft", "energy_above_hull_meV_per_atom": 68, "magnetic_order": "none"}, "notes_on_the_results": {"notes": ["LAPW finds no maxima of the density that belong to no atom, but a small change of the density could create some.", "A run by PAW on the same build, with a cutoff of 700 eV, has no electrons outside the atoms, and the same charges within 0.04 e.", "The remaining notes are on the crystal's structure and ground state.", "Learned potentials relaxed some other structures of this formula and put them higher, and DFT didn't calculate them, so one may still be lower."]}, "run_times": {"this_property": ["r²SCAN single point with Bader charges (16 atoms, 648 k-points): 51 s on 16 vCPUs (AMD EPYC).", "r²SCAN all-electron LAPW single point with Bader charges (16 atoms, 648 k-points): 8.1 min on 4 vCPUs (Intel Xeon).", "r²SCAN single point with Bader charges (16 atoms, 648 k-points, 700 eV cutoff): 2.5 min on 4 vCPUs (Intel Xeon).", "Together these used 56 vCPU-minutes."]}}